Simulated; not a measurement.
{"series": "The ions of M(OMe)4(OMe2), in the gas", "what_changes": "the central atom, M", "about": "These values are gathered from the members' own records, and the series may have further members that aren't given here. A pair of members is compared in the methods that have both. The methods disagree on it if two put it in opposite orders, each by more than any stated margin, and it's otherwise too close to tell if one is within that margin. Signs are counted likewise. A percentage is null where the mean size is within the margin. Agreement between methods doesn't show that they're right.", "quantities": [{"quantity": "the vertical ionisation energy, in eV", "methods_and_checks": ["Single points in PySCF, in a triple-zeta basis with diffuse functions (quadruple zeta for CCSD(T)), on ωB97X-D3(BJ) structures, with a shared spin–orbit shift and, unless the value is vertical, zero-point energy. A member may never have been made. The check that follows covers only the members that are marked as within it. On 24 measured vertical ionisation energies of transition metals' compounds (d⁰ and d¹⁰ halides and oxides, metallocenes and two carbonyls), ωB97M-V is off by a mean of 0.22 eV (2.3%), which passes the limit of 5% that was set beforehand, as do its trends."], "members": [{"member": "Ti(OMe)4(OMe2)", "ωB97M-V": 9.3, "PBE0-D3(BJ)": 8.82, "r²SCAN-D4": 8.4, "B2GP-PLYP-D3(BJ)": 9.28}, {"member": "Zr(OMe)4(OMe2)", "ωB97M-V": 9.26, "PBE0-D3(BJ)": 8.69, "r²SCAN-D4": 8.21, "B2GP-PLYP-D3(BJ)": 9.09}, {"member": "Hf(OMe)4(OMe2)", "ωB97M-V": 9.29, "PBE0-D3(BJ)": 8.65, "r²SCAN-D4": 8.18, "B2GP-PLYP-D3(BJ)": 9.12}], "agreement": {"margin": 0.05, "all methods": {"on_each_member's_sign": {"agree": 3, "disagree": 0}, "on_each_pair's_order": {"agree": 0, "disagree": 0, "too_close_to_tell": 3}}, "PBE0-D3(BJ) against ωB97M-V": {"on_each_member's_sign": {"agree": 3, "disagree": 0}, "on_each_pair's_order": {"agree": 0, "disagree": 0, "too_close_to_tell": 3}, "mean_difference": -0.563, "mean_absolute_difference_as_percent_of_the_mean_size": 6.1, "mean_absolute_difference_in_changes_between_members_as_percent_of_their_mean_size": null}, "r²SCAN-D4 against ωB97M-V": {"on_each_member's_sign": {"agree": 3, "disagree": 0}, "on_each_pair's_order": {"agree": 0, "disagree": 0, "too_close_to_tell": 3}, "mean_difference": -1.02, "mean_absolute_difference_as_percent_of_the_mean_size": 11.0, "mean_absolute_difference_in_changes_between_members_as_percent_of_their_mean_size": null}, "B2GP-PLYP-D3(BJ) against ωB97M-V": {"on_each_member's_sign": {"agree": 3, "disagree": 0}, "on_each_pair's_order": {"agree": 0, "disagree": 0, "too_close_to_tell": 3}, "mean_difference": -0.12, "mean_absolute_difference_as_percent_of_the_mean_size": 1.3, "mean_absolute_difference_in_changes_between_members_as_percent_of_their_mean_size": null}}}, {"quantity": "the adiabatic ionisation energy, in eV", "methods_and_checks": ["Single points in PySCF, in a triple-zeta basis with diffuse functions (quadruple zeta for CCSD(T)), on ωB97X-D3(BJ) structures, with a shared spin–orbit shift and, unless the value is vertical, zero-point energy. A member may never have been made. Each ion has the lowest form that any start reached. Other isomers weren't searched for, and may lie lower. The check that follows covers only the members that are marked as within it. On 23 measured adiabatic ionisation energies of transition metals' compounds (small oxides, carbonyls, Cp compounds and three monofluorides), ωB97M-V is off by a mean of 0.22 eV (2.9%), which passes the limit of 5% that was set beforehand, as do its trends."], "members": [{"member": "Ti(OMe)4(OMe2)", "ωB97M-V": 8.14, "PBE0-D3(BJ)": 7.96, "r²SCAN-D4": 7.88, "B2GP-PLYP-D3(BJ)": 8.11}, {"member": "Zr(OMe)4(OMe2)", "ωB97M-V": 8.08, "PBE0-D3(BJ)": 7.91, "r²SCAN-D4": 7.83, "B2GP-PLYP-D3(BJ)": 8.09}, {"member": "Hf(OMe)4(OMe2)", "note": "Hf(OMe)4(OMe2)⁺ has 1 stretched or broken C–H bond (2.38 Å) and 1 new O–H contact at a bonding distance (0.97 Å). So this value isn't comparable with an intact ion's.", "ωB97M-V": 8.03, "PBE0-D3(BJ)": 7.9, "r²SCAN-D4": 7.88, "B2GP-PLYP-D3(BJ)": 7.97}], "agreement": {"margin": 0.05, "all methods": {"on_each_member's_sign": {"agree": 3, "disagree": 0}, "on_each_pair's_order": {"agree": 0, "disagree": 0, "too_close_to_tell": 3}}, "PBE0-D3(BJ) against ωB97M-V": {"on_each_member's_sign": {"agree": 3, "disagree": 0}, "on_each_pair's_order": {"agree": 1, "disagree": 0, "too_close_to_tell": 2}, "mean_difference": -0.16, "mean_absolute_difference_as_percent_of_the_mean_size": 2.0, "mean_absolute_difference_in_changes_between_members_as_percent_of_their_mean_size": 45.5}, "r²SCAN-D4 against ωB97M-V": {"on_each_member's_sign": {"agree": 3, "disagree": 0}, "on_each_pair's_order": {"agree": 0, "disagree": 0, "too_close_to_tell": 3}, "mean_difference": -0.22, "mean_absolute_difference_as_percent_of_the_mean_size": 2.7, "mean_absolute_difference_in_changes_between_members_as_percent_of_their_mean_size": 100.0}, "B2GP-PLYP-D3(BJ) against ωB97M-V": {"on_each_member's_sign": {"agree": 3, "disagree": 0}, "on_each_pair's_order": {"agree": 1, "disagree": 0, "too_close_to_tell": 2}, "mean_difference": -0.0267, "mean_absolute_difference_as_percent_of_the_mean_size": 0.4, "mean_absolute_difference_in_changes_between_members_as_percent_of_their_mean_size": 63.6}}}, {"quantity": "the adiabatic electron affinity, in eV", "methods_and_checks": ["Single points in PySCF, in a triple-zeta basis with diffuse functions (quadruple zeta for CCSD(T)), on ωB97X-D3(BJ) structures, with a shared spin–orbit shift and, unless the value is vertical, zero-point energy. A member may never have been made. Each ion has the lowest form that any start reached. Other isomers weren't searched for, and may lie lower. The check that follows covers only the members that are marked as within it. On 36 measured adiabatic electron affinities of transition metals' compounds (mostly oxides and carbonyls, with only two halides), ωB97M-V is off by a mean of 0.20 eV (9.8%), which passes the limit of 12% that was set beforehand, as do its trends."], "members": [{"member": "Ti(OMe)4(OMe2)", "ωB97M-V": 0.51, "PBE0-D3(BJ)": 0.31, "r²SCAN-D4": 0.02, "B2GP-PLYP-D3(BJ)": 0.16}, {"member": "Zr(OMe)4(OMe2)", "note": "Zr(OMe)4(OMe2)⁻ has 1 stretched or broken C–H bond (4.53 Å), 1 stretched or broken C–O bond (3.67 Å) and 1 new C–H contact at a bonding distance (1.10 Å). Without the long bonds, its pieces are C5H14O5Zr (Hirshfeld charge -0.96) and CH4 (Hirshfeld charge -0.04). So this value isn't comparable with an intact ion's.", "ωB97M-V": 1.02, "PBE0-D3(BJ)": 1.06, "r²SCAN-D4": 1.27, "B2GP-PLYP-D3(BJ)": 1.0}, {"member": "Hf(OMe)4(OMe2)", "note": "No form of Hf(OMe)4(OMe2)⁻ was found that holds its electron and lies less than 1 eV above Hf(OMe)4(OMe2), in ωB97X-D3(BJ) and without zero-point energy."}], "agreement": {"margin": 0.05, "all methods": {"on_each_member's_sign": {"agree": 1, "disagree": 0, "too_close_to_tell": 1}, "on_each_pair's_order": {"agree": 1, "disagree": 0}}, "PBE0-D3(BJ) against ωB97M-V": {"on_each_member's_sign": {"agree": 2, "disagree": 0}, "on_each_pair's_order": {"agree": 1, "disagree": 0}, "mean_difference": -0.08, "mean_absolute_difference_as_percent_of_the_mean_size": 15.7, "mean_absolute_difference_in_changes_between_members_as_percent_of_their_mean_size": 47.1}, "r²SCAN-D4 against ωB97M-V": {"on_each_member's_sign": {"agree": 1, "disagree": 0, "too_close_to_tell": 1}, "on_each_pair's_order": {"agree": 1, "disagree": 0}, "mean_difference": -0.12, "mean_absolute_difference_as_percent_of_the_mean_size": 48.4, "mean_absolute_difference_in_changes_between_members_as_percent_of_their_mean_size": 145.1}, "B2GP-PLYP-D3(BJ) against ωB97M-V": {"on_each_member's_sign": {"agree": 2, "disagree": 0}, "on_each_pair's_order": {"agree": 1, "disagree": 0}, "mean_difference": -0.185, "mean_absolute_difference_as_percent_of_the_mean_size": 24.2, "mean_absolute_difference_in_changes_between_members_as_percent_of_their_mean_size": 64.7}}}, {"quantity": "the peak of the total cross section for ionisation by electrons, in Å²", "methods_and_checks": ["The binary-encounter-Bethe (BEB) model, on PySCF's Hartree–Fock orbitals with its threshold moved to DFT's ionisation energy, or on G₀W₀'s levels from ωB97X-D3(BJ). Both have core potentials beyond Ne. On 1 measured peak cross section of a transition metal's compound, BEB on Hartree–Fock's levels is off by 0.30 Å² (2.0%), but that is too few to judge."], "members": [{"member": "Ti(OMe)4(OMe2)", "BEB on Hartree–Fock's levels": 27.4, "BEB on G₀W₀'s levels": 32.4}, {"member": "Zr(OMe)4(OMe2)", "BEB on Hartree–Fock's levels": 28.7, "BEB on G₀W₀'s levels": 33.2}, {"member": "Hf(OMe)4(OMe2)", "BEB on Hartree–Fock's levels": 28.9, "BEB on G₀W₀'s levels": 32.9}], "agreement": {"BEB on G₀W₀'s levels against BEB on Hartree–Fock's levels": {"on_each_member's_sign": {"agree": 3, "disagree": 0}, "on_each_pair's_order": {"agree": 2, "disagree": 1}, "mean_difference": 4.5, "mean_absolute_difference_as_percent_of_the_mean_size": 15.9, "mean_absolute_difference_in_changes_between_members_as_percent_of_their_mean_size": 66.7}}}, {"quantity": "the mean static electronic polarisability, in Å³", "methods_and_checks": ["ωB97M-V without its VV10 term, in PySCF, with all electrons in x2c-TZVPPall and diffuse functions. The polarisability is the electronic part alone, from the dipole in small static fields. The check that follows covers only the members that are marked as within it. On 16 measured polarisabilities (of hydrides, halides, three metallocenes and OsO4), ωB97M-V is off by a mean of 0.31 Å³ (3.6%), which passes the limit of 6% that was set beforehand, as do its trends."], "members": [{"member": "Ti(OMe)4(OMe2)", "ωB97M-V": 20.9}, {"member": "Zr(OMe)4(OMe2)", "ωB97M-V": 21.4}, {"member": "Hf(OMe)4(OMe2)", "ωB97M-V": 21.0}]}]}